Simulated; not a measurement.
{"formula": "HgZnS2", "space_group": "Pmn2_1", "property": "electric field gradients and quadrupole couplings", "method": {"name": "r²SCAN", "program": "dft", "known_error": "These runs use's own PAW data, which differ from the ground state's."}, "notes": ["The gradients are for atoms at rest. Vzz is the tensor's principal value of largest size. A coupling is the size of eQVzz/h, for the isotope's tabulated quadrupole moment Q (Stone, IAEA, INDC(NDS)-0833, 2021). A site's number counts its element's sites in the structure's order.", "Spin–orbit coupling is left out, which can move the gradients at and beside Hg. In our tests it moved some heavy elements' by next to nothing, and Bi's in Bi₂Se₃ by over half.", "We haven't compared a gradient at Hg with measurement, so the known error doesn't cover it."], "caution": "The crystal's structure or ground state is in some doubt; see the notes after the results.", "values": {"sites": {"Hg": {"Vzz_1e21_V_per_m2": -6.63, "asymmetry": 0.34, "Vzz_axis": "at 26° to its shortest bond (to S)", "isotope": "201Hg", "quadrupole_coupling_size_MHz": 62.1, "highest_NQR_line_MHz": 31.6}, "Zn": {"Vzz_1e21_V_per_m2": -0.98, "asymmetry": 0.59, "isotope": "67Zn", "quadrupole_coupling_size_MHz": 2.9, "highest_NQR_line_MHz": 0.82}, "S1": {"Vzz_1e21_V_per_m2": 1.72, "asymmetry": 0.09, "isotope": "33S", "quadrupole_coupling_size_MHz": 2.89, "highest_NQR_line_MHz": 1.45}, "S2": {"Vzz_1e21_V_per_m2": 2.39, "asymmetry": 0.2, "isotope": "33S", "quadrupole_coupling_size_MHz": 4.01, "highest_NQR_line_MHz": 2.02}}}, "structure": {"cell": {"a": 3.957, "b": 7.012, "c": 6.495}, "sites": [["Hg", "2a", 0, 0.1002, 0], ["Zn", "2a", 0, 0.4212, 0.4962], ["S", "2a", 0, 0.1066, 0.6062], ["S", "2a", 0, 0.4409, 0.1331]], "relaxed_in": "r²SCAN", "starting_structure": "a calculated one from the Alexandria database"}, "ground_state": {"method": "r²SCAN", "program": "dft", "energy_above_hull_meV_per_atom": 39, "magnetic_order": "none"}, "notes_on_the_results": {"notes": ["The remaining notes are on the crystal's structure and ground state.", "Another structure of this formula, one built by analogy in space group P-4m2, lies 5 meV per atom below the crystal.", "Without spin–orbit coupling, a narrow gap in r²SCAN of a compound of Sb, Te, Hg or Tl can be too wide as well as too narrow."]}, "run_times": {"this_property": ["r²SCAN single point with electric field gradients (8 atoms, 224 k-points): 37 s on 4 vCPUs (Intel Xeon)."]}}